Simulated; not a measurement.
{"step": "Mo((CH3)3CN)2(N(CH3)2)* → Mo((CH3)3CN)2* + N(CH3)2*", "face": "β-Mo₂N(001)", "about": "Part of a network of reactions for the thermal atomic layer deposition of Mo2N on itself. The slab was cut from the crystal at rev-vdW-DF2's lattice (a = 4.244, c = 7.987 Å), and is 10.3 Å thick, with its lowest 67% of atoms held and Mo and N outermost. In rev-vdW-DF2 it had the lowest surface energy of 12 endings with the film's own formula, of 8 low-index faces that aren't polar, each in its smallest cell. In rev-vdW-DF2's tests of this slab with Cl, CO and an adatom, a finer k-mesh than the energies' moved an energy of adsorption by up to 0.03 eV (1.3%), a wider cell (where the site was the same) by 0.01 eV (0.4%), and more held layers by 0.01 eV (0.6%), where the percentages are of those energies' mean size. In rev-vdW-DF2 3.5% of the bulk crystal's phonon modes are imaginary, down to 125i cm⁻¹, so it may distort, though this slab didn't. By that functional's static energies this ending would take up more N wherever the film is stable, so a lone fragment here binds to a face that would probably be partly covered. Vibrations are taken on a rigid slab, so by the reduced mass the stretch of a bond to one of its N, other than H's, can be a quarter or more too low. The film is taken to be this form of the crystal, though it may grow in another, or be amorphous.", "method": "Plane-wave PAW DFT in our DFT code. rev-vdW-DF2 made the structures and vibrations, from starts that learned potentials proposed, and r²SCAN+rVV10, optB88-vdW and RPBE are single points on those structures. optB88-vdW is close kin to rev-vdW-DF2, so their agreement shows little, and RPBE has no dispersion, so it binds large fragments too weakly. A star marks what is adsorbed. Each fragment is alone in its cell on a clean face, where a film that grows is crowded and rough. Energies are electronic, with no zero-point energy unless they say so. The slab is Mo108N54, with its lowest 108 atoms held, in a cell of 1.62 nm² by 27.5 Å, with a dipole correction. Its k-mesh is 2×2 shifted for structures and 2×2 shifted for energies, which are extrapolated from a Gaussian smearing of 0.2 eV. Each energy had a search for lower electronic states. rev-vdW-DF2's also tested for a magnet, and the other methods have spin only where it found one. Wavenumbers are with the slab held still, so by the reduced mass the stretch of a bond to one of its atoms is too low, by up to about half where that atom is much the lighter. Reactants and products are each at their lowest found, and apart, from runs that aren't among those timed here. Atoms count as bonded within 1.22 times the sum of their covalent radii plus 0.1 Å, and hollows of different stacking aren't told apart.", "search": "The learned potential PET-MAD began 18 scans and 40 guesses with the bonds half made, and refined the lowest, which it also tried at 24 other places. Another learned potential climbed from 32 copies of the lowest tops. DFT tried 4 of the lowest paths, and a lower one may exist. Moves between sites and conformers are taken to be faster than the step. One calculator jumped between all these structures, which is the likely cause of any warning on its trajectory's energy.", "known_errors": ["Against 15 barriers of small molecules on Ru, Rh, Ir and NiAl, derived from measurements (three are those of functionals that match molecular beams, one of them RPBE), the mean absolute error was 0.41 eV (46% of the mean size) in rev-vdW-DF2, 0.50 (55%) in r²SCAN+rVV10, 0.35 (39%) in optB88-vdW and 0.16 (18%) in RPBE. On average rev-vdW-DF2 put the 7 from the gas 0.56 eV (77%) too low, the 5 splittings on the surface 0.29 eV (31%) too low and the 3 recombinations 0.28 eV (22%) too high. In rev-vdW-DF2, 29 differences between them of over 0.2 eV (0.87 on average) were 58% off, and 86% had the right sign. So rev-vdW-DF2 missed our pass mark (0.2 eV and 25%, with differences under 50% off and 85% right in sign). RPBE met it. Trends between faces are barely tested. No measured case had a halogen, a precursor or a large ligand, or was on Mo or a silicide.", "In all 26 whole reactions that were checked against tabulated enthalpies (of metal halides, carbonyls and RuO₄), all four methods put the way from the gaseous precursor to the film too far uphill, by a mean 1.6 to 1.9 eV a molecule (47% to 57% of the mean size). Their spread doesn't show this error, and how it's shared among the steps is unknown.", "A random 162 steps were searched again on PET-MAD alone, about three times as hard and from another seed. In rev-vdW-DF2 its top was over 0.1 eV lower (about 14% of a typical barrier) in 24, and that much higher in 11. Only 10 of the lower ones were converged saddles that lead to the products, and those were at most 0.5 eV lower.", "As a test of the program alone, VASP made r²SCAN+rVV10 single points on the same structures for 1099 steps of smaller fragments without spin. Its barriers differed from our DFT code's by a mean 0.004 eV (0.6% of their mean size), and by at most 0.03."], "outcome": "The top is a saddle that was converged on DFT's forces, with a negative curvature along its mode. DFT relaxations from its two sides gave the structures before and after it. Those could stop at 0.05 eV/Å, so either may be a shelf and no true minimum.", "top_above_the_reactants_eV": {"rev-vdW-DF2": 0.7, "r²SCAN+rVV10": 0.75, "optB88-vdW": 0.66, "RPBE": 0.59, "range": "0.16 eV, 24% of their mean size (0.09 eV without RPBE)"}, "reaction_energy_eV": {"rev-vdW-DF2": -0.1, "r²SCAN+rVV10": -0.11, "optB88-vdW": -0.06, "RPBE": -0.28, "range": "0.22 eV, 160% of their mean size (0.05 eV without RPBE)", "signs": "agree"}, "rates": {"about": "By transition-state theory, at kT/h over the highest in free energy of the top and the two sides, with no tunnelling, diffusion or count of equivalent paths. Where two fragments meet, a constant is per site, and is to be multiplied by both coverages. The adsorbate's atoms vibrate harmonically on a rigid slab, with imaginary modes and those under 50 cm⁻¹ raised to that, which understates the entropy of what is loosely bound.", "°C": [200, 300, 400], "forward": {"rev-vdW-DF2_zero_point_change_to_the_top_eV": -0.07, "rev-vdW-DF2_prefactor_over_the_top_at_300_°C_per_s": "3.4e+13", "log10_rate_constant_per_s": {"rev-vdW-DF2": [6.7, 7.9, 8.8], "r²SCAN+rVV10": [6.2, 7.6, 8.5], "optB88-vdW": [7.1, 8.3, 9.1], "RPBE": [7.9, 8.9, 9.6], "range": [1.7, 1.3, 1.1], "range_without_RPBE": [0.9, 0.7, 0.6]}}, "backward": {"rev-vdW-DF2_zero_point_change_to_the_top_eV": -0.03, "rev-vdW-DF2_prefactor_over_the_top_at_300_°C_per_s": "4.3e+12", "log10_rate_constant_per_s": {"rev-vdW-DF2": [4.4, 5.8, 6.9], "r²SCAN+rVV10": [3.8, 5.3, 6.4], "optB88-vdW": [5.1, 6.5, 7.4], "RPBE": [3.5, 5.1, 6.3], "range": [1.6, 1.4, 1.1], "range_without_RPBE": [1.3, 1.2, 1.0]}}}, "in_rev-vdW-DF2": {"apart": {"Mo((CH3)3CN)2(N(CH3)2)*": "Mo to 4 Mo; N to 1 Mo (×3)", "Mo((CH3)3CN)2*": "Mo to 4 Mo; N to 1 Mo (×2)", "N(CH3)2*": "N to 2 Mo"}, "along_the_path": {"before": {"eV_against_the_top_on_the_structures_mesh": -0.63, "parting_Mo1–N34_Å": 2.11, "bonded": "Mo to 4 Mo; N to 1 Mo (×3)"}, "top": {"eV_against_the_top_on_the_structures_mesh": 0.0, "parting_Mo1–N34_Å": 3.39, "bonded": "Mo to 4 Mo; N to 1 Mo (×3); H to 1 Mo"}, "after": {"eV_against_the_top_on_the_structures_mesh": -0.32, "parting_Mo1–N34_Å": 3.78, "bonded": "Mo to 4 Mo; N to 1 Mo (×2); N to 2 Mo"}}, "at_the_top": {"bonds_to_the_slab_Å": {"Mo1–Mo(s)": [2.54, 2.73, 2.73, 2.99], "N15–Mo(s)": [2.05], "N29–Mo(s)": [2.05], "H32–Mo(s)": [2.15], "N34–Mo(s)": [2.08]}, "own_bonds_Å": {"C2–C6": 1.54, "C6–C7": 1.54, "C6–C11": 1.54, "Mo1–N15": 1.93, "C6–N15": 1.46, "C16–C20": 1.54, "C20–C21": 1.54, "C20–C25": 1.54, "Mo1–N29": 1.94, "C20–N29": 1.46, "C30–N34": 1.45, "N34–C35": 1.46}, "bader_charge_e": -1.29, "bader_charges_e": {"Mo1": 0.91, "C2": 0.01, "C6": 0.39, "C7": 0.01, "C11": 0.02, "N15": -1.17, "C16": 0.02, "C20": 0.39, "C21": 0.01, "C25": 0.01, "N29": -1.16, "C30": 0.31, "N34": -1.05, "C35": 0.31}, "work_function_eV": {"clean": 4.16, "with_it": 3.39}, "d_band_centre_of_the_bonded_atoms_when_clean_eV": -0.32, "largest_move_of_a_slab_atom_Å": 0.19, "wavenumbers_cm-1": "94i 50 57 65 69 80 89 107 117 127 142 159 185 190 201 214 232 240 248 251 269 271 277 286 290 306 314 346 354 361 378 379 384 483 501 510 519 527 583 597 770 774 871 877 887 890 914 914 917 977 986 989 1005 1007 1009 1021 1045 1079 1115 1153 1166 1180 1182 1185 1189 1191 1285 1299 1317 1325 1340 1347 1351 1378 1394 1399 1404 1411 1412 1415 1417 1423 1426 1430 1436 1440 1443 1446 1451 1482 2686 2756 2788 2828 2844 2855 2863 2873 2891 2917 2919 2958 2960 2964 2973 2983 2986 2997 2999 3011 3014 3018 3024 3067", "structure_Å": "Mo1 0.00 0.00 1.61; C2 -0.08 2.03 4.32; H3 -0.99 1.41 4.29; H4 -0.15 2.69 5.20; H5 0.79 1.37 4.45; C6 0.05 2.83 3.01; C7 -1.19 3.73 2.84; H8 -1.32 4.41 3.69; H9 -2.10 3.12 2.73; H10 -1.06 4.37 1.94; C11 1.32 3.71 3.08; H12 1.42 4.29 2.15; H13 1.27 4.42 3.92; H14 2.22 3.08 3.20; N15 0.14 1.90 1.90; C16 -1.58 -3.54 2.71; H17 -1.91 -4.14 3.58; H18 -1.43 -4.27 1.88; H19 -2.37 -2.82 2.45; C20 -0.25 -2.82 3.00; C21 -0.42 -1.98 4.28; H22 0.51 -1.44 4.50; H23 -0.65 -2.62 5.15; H24 -1.23 -1.25 4.16; C25 0.84 -3.88 3.22; H26 1.03 -4.43 2.27; H27 0.52 -4.62 3.97; H28 1.78 -3.44 3.56; N29 0.07 -1.92 1.89; C30 4.16 0.90 2.26; H31 5.25 0.70 2.26; H32 3.96 1.90 1.80; H33 3.86 1.08 3.32; N34 3.38 -0.18 1.68; C35 3.25 -1.24 2.67; H36 2.68 -0.88 3.56; H37 2.71 -2.09 2.25; H38 4.24 -1.58 3.04; Mo(s) 2.41 0.01 -0.15; Mo(s) -1.76 0.02 -0.23; Mo(s) 0.26 -2.08 -0.14; Mo(s) 0.29 2.08 -0.14; Mo(s) 4.53 2.17 -0.26"}}, "notes": ["Whatever has over nine atoms other than H is in a wider cell than the rest. Each energy is taken against its own cell's clean slab."], "doubts": ["Some of these results are doubtful; see the notes after them."], "notes_on_the_results": {"doubts": ["Mo((CH3)3CN)2(N(CH3)2)* had the program's warning on its electronic state: density in vacuum.", "Mo((CH3)3CN)2* had the program's warning on its electronic state: density in vacuum.", "The top had the program's warning on its electronic state: density in vacuum."]}, "run_times": ["a search for a fragment's poses with the learned potential PET-MAD (200 atoms): 3,340 s on 16 vCPUs (Intel Xeon).", "a search for a step's saddles with the learned potential PET-MAD (200 atoms): 5,046 s on 16 vCPUs (AMD EPYC).", "rev-vdW-DF2 search for a saddle and its ends in our DFT code, with the learned potential PET-MAD choosing the steps, 2 runs (200 atoms): 1,897 to 8,397 s each on 16 vCPUs (AMD EPYC, Intel Xeon).", "rev-vdW-DF2 relaxation of a slab in our DFT code (162 atoms): 446 s on 16 vCPUs (Intel Xeon).", "rev-vdW-DF2 single point on a slab in our DFT code, with a search for lower electronic states, 3 runs (162 to 200 atoms): 73 to 807 s each on 16 vCPUs (AMD EPYC, Intel Xeon).", "r²SCAN+rVV10 single point on a slab in our DFT code, with a search for lower electronic states, 2 runs (162 to 200 atoms): 229 to 275 s each on 16 vCPUs (AMD EPYC).", "optB88-vdW single point on a slab in our DFT code, with a search for lower electronic states, 2 runs (162 to 200 atoms): 88 to 108 s each on 16 vCPUs (AMD EPYC, Intel Xeon).", "RPBE single point on a slab in our DFT code, with a search for lower electronic states, 2 runs (162 to 200 atoms): 68 to 103 s each on 16 vCPUs (AMD EPYC).", "searches for saddles and their ends with a learned potential, and not DFT (200 atoms): 44 s on one shared H100.", "rev-vdW-DF2 force constants of an adsorbate by finite differences in our DFT code, 7 runs (200 atoms): 2,052 to 8,104 s each on 16 vCPUs (AMD EPYC, Intel Xeon)."]}